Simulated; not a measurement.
{"property": "capture of carriers at a defect's level", "host": "silicon", "formula": "Si", "space_group": "Fd-3m", "defect": "Bi on a site of Si next to an interstitial Si", "symbol": "Bi_Si–Si_i", "level": "(+3/+2)", "series": ["Capture at the levels of Bi_Si–Si_i in silicon", "Capture at the (+3/+2) level of Bi_Si in silicon, alone and with a neighbouring defect", "Capture at the (+3/+2) level of Si_i in silicon, alone and with a neighbouring defect"], "method": "Every value is calculated by DFT, and not measured, in our plane-wave PAW DFT code. Each is under its method's name: the screened hybrid HSE06; DD-r²SCAN, which is r²SCAN with a share of 1/ε∞ = 0.089 of unscreened exact exchange; the middle-range hybrid HISS; or plain r²SCAN, whose gap is too narrow. The cell has 216 sites, on r²SCAN's lattice, with a shifted 2×2×2 k-mesh and smooth cutoffs centred on 300 eV (HSE06 and HISS) and 330 eV (DD-r²SCAN and r²SCAN). Each charge's start came from a search of many sites, shapes and spins in r²SCAN and HSE06, on an earlier build. HSE06 relaxed those starts. To find two states that a downhill path joins, one charge's structure is then given the other charge and relaxed. Each method relaxed both states at those spins, and followed each along the line through the minima, with closed shells kept unpolarised. Lower electronic states were searched for at both minima's structures, and not at the other points. The points take a looser SCF tolerance than the default, which moved a test's energy by under 0.2 meV. Where the carrier leaves its orbital on the defect, the difference of the two curves is extended as a straight line. Levels have Kumagai and Oba's correction (Phys. Rev. B 89, 195205), and count from that method's own band edges. Cross-sections follow Alkauskas, Yan and Van de Walle (Phys. Rev. B 90, 075202), on each method's anharmonic curves. All take HSE06's electron–phonon coupling with the bands within 26 meV of the edge, uncorrected for the cell's charge, and a point charge's Sommerfeld factor at HSE06's harmonic mean mass. That analysis is by our own code. There is no spin–orbit coupling, dispersion term, vibrational entropy or narrowing of the gap by vibrations.", "lab_check": {"result": "This kind missed most of the marks that were set before it was compared with measurements. Only its levels passed. The figures are HSE06's, mostly for Si, Ge and GaN, and no gate oxide or silicon nitride was checked.", "levels": "Passed in HSE06 and DD-r²SCAN, and missed in the other two. 55 of 57 were found, and missed by 0.13 eV on average (10% of the gap), and by up to 0.67. DD-r²SCAN's missed by 0.13, HISS's by 0.18 and r²SCAN's by 0.28. Differences within a host missed by 0.14 eV, which is 90% of their mean size, though those over 0.2 eV had the right sign in 93% of pairs. The only three in oxides (Ga₂O₃ and ZnO) were all about 0.4 eV too shallow (34 to 71% of their depth). HSE06's gaps of GaN and AlN are 8% too narrow, and the other hybrids' 5 to 16% too wide. Oxides' gaps may be further off.", "relaxation_energies": "Missed. 20 were too large by 0.17 eV on average (53% of the measured mean), as an offset and not a factor, and the other hybrids' were larger still. In GaN about 0.07 eV of that comes from how the measured ones are defined. Changes within a host were good to 28%, and those over 0.1 eV had the right sign in 96% of pairs. Ten phonon energies were 37% too low, largely as they leave out the ions beyond the cell.", "light": "Missed. All 16 energies were too low, by 0.45 eV on average (17%; DD-r²SCAN's missed by 12% and HISS's by 11%) and by up to 1.3 in ZnO, though changes over 0.2 eV within a host all had the right sign. Ten widths in GaN were within 11% on average, but their order was unreliable.", "cross_sections": "Missed badly. 30 of 44 got a value. The 16 that release under three times their relaxation energy were off by a median factor of 10, and by up to 10⁵. The other 14 were off by a median factor of about 6,000, and by up to 10¹⁰ or more, nearly all too low, as were all 7 at attractive centres.", "barriers": "Missed. The cross-sections' own had a value for only 11, which missed by 0.02 eV on average, or as much as their size. Of the 16 classical barriers on the curves, 8 were under 0.1 eV, and the rest were 0.12 to 2.3 eV. So a high barrier or a small cross-section here doesn't show that the real capture is slow."}, "known_error": "A random sample, of 69 levels of 25 defects, was repeated in HSE06 in a cell about twice as large, at one k-point. In gaps over 2 eV the levels moved by 0.3% of the gap on average, the relaxation energies by 1.5% of their mean and the barriers by 5% of theirs. In narrower gaps those were 1.3%, 7% and 27%, the last mostly in a few cases. Cross-sections typically moved under twofold, but at worst by over 10⁵ (in Ge). By the later, fuller set of those repeats, about one in nine distances between the minima, and one in seven Huang–Rhys factors, moved by 10% or more. Searching 26 crossings in all coordinates changed their barriers by about 20% of their mean, and lowered 5 by over 0.1 eV. In a small cell, VASP's HSE06 repeated 172 sums of the two relaxation energies to 0.3% of their mean in the wider gaps, and to 0.5% in the narrower. In one more it ended in another electronic state, and was 55% higher. A barrier that rests on an extended curve is rough. Searching 61 defects again, with three times the random moves, found a lower state at 7 of their 183 stable charges (4%).", "definitions": "Q is the mass-weighted distance along the straight line from the higher charge's minimum (x = 0) to the lower's (x = 1). A charge's relaxation energy is its energy at the other's structure above its own minimum. Its phonon energy is from the cell's curvature along Q about that minimum, and its Huang–Rhys factor counts the phonons in its relaxation. A barrier on the curves is the least classical energy at which the two states meet, with the carrier at its band's edge. Tunnelling or a crossing off the line can make a real activation energy far lower, and a repulsive centre's field adds to it. Marcus's is (released − λ)²/4λ, for the mean relaxation energy λ, where the two are within twofold. A capture is inverted if it releases more than the final charge's relaxation energy. Light's energies are vertical ones, between the level and that band's edge. They're given where they lie in the gap and both charges keep the carrier on the defect, and don't show that it glows. A width is at half height, for a Gaussian. It takes one vibration along the line for all those in the cell, and so is narrower than they would give wherever soft and stiff ones both take part. A cross-section is for direct capture by many phonons alone, into one final structure, and is the coefficient over √(3kT/m), with the density-of-states mass. It leaves out capture through excited or hydrogen-like states, other vibrations, Auger capture and light, so a real one can be far larger. The carrier is taken to be in its band, though many oxides trap holes by themselves. A host's atom between the sites, with an empty site beside it, has sometimes just swung aside by about 1 Å, with its bonds whole. A small v is a vacancy.", "notes_with_values_in_HSE06_unless_they_name_another_method": ["Some of these results are doubtful; see the notes after them."], "band_gap_eV": {"HSE06": 1.14, "DD-r²SCAN": 1.15, "HISS": 1.42, "r²SCAN": 0.77}, "level_above_valence_band_eV": {"HSE06": 0.33, "DD-r²SCAN": 0.25, "HISS": 0.45, "r²SCAN": 0.06}, "distance_between_the_minima_u½Å": {"HSE06": 2.76, "DD-r²SCAN": 2.94, "HISS": 2.98, "r²SCAN": 2.83}, "longest_move_of_an_atom_Å": {"HSE06": 0.44, "DD-r²SCAN": 0.48, "HISS": 0.49, "r²SCAN": 0.46}, "states": [{"charge": 3, "net_spin_μB": 0, "structure_in_HSE06": "One Si lies between the sites, with 9 Si at 2.44 to 2.81 Å and 1 Bi at 3.02 Å. One Bi lies on a 4-fold site of Si, with 5 Si at 2.62 to 3.02 Å. Those two atoms are 3.02 Å apart.", "relaxation_energy_eV": {"HSE06": 0.32, "DD-r²SCAN": 0.35, "HISS": 0.38, "r²SCAN": 0.32}, "phonon_energy_meV": {"HSE06": 19, "DD-r²SCAN": 19, "HISS": 19, "r²SCAN": 19}, "Huang_Rhys_factor": {"HSE06": 17.0, "DD-r²SCAN": 18.0, "HISS": 20.0, "r²SCAN": 17.0}}, {"charge": 2, "net_spin_μB": 1, "structure_in_HSE06": "One Si lies between the sites, with 7 Si at 2.40 to 2.90 Å. One Bi lies on a 4-fold site of Si, with 5 Si at 2.61 to 3.21 Å. Those two atoms are 3.21 Å apart.", "relaxation_energy_eV": {"HSE06": 0.17, "DD-r²SCAN": 0.2, "HISS": 0.25, "r²SCAN": 0.13}, "phonon_energy_meV": {"HSE06": 19, "DD-r²SCAN": 19, "HISS": 20, "r²SCAN": 18}, "Huang_Rhys_factor": {"HSE06": 9.2, "DD-r²SCAN": 10.0, "HISS": 12.0, "r²SCAN": 7.1}}], "electron_capture": {"reaction": "Bi_Si–Si_i(+3) + e⁻ → Bi_Si–Si_i(+2)", "centre": "attractive", "energy_released_eV": {"HSE06": 0.81, "DD-r²SCAN": 0.9, "HISS": 0.96, "r²SCAN": 0.71}, "barrier_rests_on_an_extended_curve_in": "HSE06, DD-r²SCAN, HISS and r²SCAN", "barrier_on_the_curves_eV": {"HSE06": "0.4 to 1.0, by where the extension begins", "DD-r²SCAN": "0.7 to 1.8, by where the extension begins", "HISS": "0.6 to over 2.5, by where the extension begins", "r²SCAN": "0.4 to 1.5, by where the extension begins"}, "Marcus's_barrier_eV": {"HSE06": 0.32, "DD-r²SCAN": 0.36, "HISS": 0.34}, "emitted_light_eV": {"HSE06": 0.64, "DD-r²SCAN": 0.71, "HISS": 0.71, "r²SCAN": 0.59}, "absorbed_light_that_frees_the_carrier_eV": {"HSE06": 1.13, "HISS": 1.34}, "no_cross_section": "The curves give none."}, "hole_capture": {"reaction": "Bi_Si–Si_i(+2) + h⁺ → Bi_Si–Si_i(+3)", "centre": "repulsive", "energy_released_eV": {"HSE06": 0.33, "DD-r²SCAN": 0.25, "HISS": 0.45, "r²SCAN": 0.06}, "barrier_on_the_curves_eV": {"HSE06": 0.0, "DD-r²SCAN": 0.01, "HISS": 0.0, "r²SCAN": 0.05}, "Marcus's_barrier_eV": {"HSE06": 0.01, "DD-r²SCAN": 0.0, "HISS": 0.02}, "emitted_light_eV": {"HISS": 0.08}, "absorbed_light_that_frees_the_carrier_eV": {"HSE06": 0.5, "DD-r²SCAN": 0.44, "HISS": 0.7, "r²SCAN": 0.19}, "no_cross_section": "No usable electron–phonon coupling was obtained."}, "agreement_between_methods": {"the_level_lies": {"in the gap's lower half": "HSE06, DD-r²SCAN, HISS and r²SCAN"}, "the_electron's_capture_is": {"inverted": "HSE06, DD-r²SCAN, HISS and r²SCAN"}, "the_hole's_capture_is": {"inverted": "HSE06 and HISS", "not inverted": "DD-r²SCAN and r²SCAN"}, "range_of_λ_among_the_hybrids_as_percent_of_its_mean": 24}, "atoms_in_HSE06": {"orbital_that_takes_the_carrier": "By Löwdin's projections at x = 0.5 and one k-point, which can make like atoms differ, it has 27% on Si1 (mostly p), and 9% on the half of the atoms that is furthest from the defect.", "bonds_and_near_distances_that_change_most_Å_from_+3_to_+2": ["Si5–Si1 2.559 → 2.904", "Si1–Si11 2.809 → 2.561", "Si9–Si1 2.809 → 2.560", "Si1–Si8 2.673 → 2.469", "Si1–Bi1 3.017 → 3.209", "Si4–Si1 2.559 → 2.465"], "columns": "atom | place at x = 0, in Å from the defect's middle | move to x = 1, in Å | moments at x = 0 and 1, in μB", "nearest_atoms": ["Bi1 | 0.00 -1.51 0.00 | -0.01 0.05 0.01 | 0.00 0.02", "Si1 | 0.00 1.51 0.00 | -0.27 0.22 0.27 | 0.00 0.22", "Si2 | 1.45 2.83 1.45 | 0.08 -0.01 -0.01 | 0.00 0.05", "Si3 | -1.45 2.83 -1.45 | 0.01 -0.01 -0.08 | 0.00 0.05", "Si4 | -1.52 0.11 1.52 | -0.04 -0.05 0.04 | 0.00 0.05", "Si5 | 1.52 0.11 -1.52 | -0.05 0.06 0.05 | 0.00 0.02", "Si6 | -1.56 -2.92 -1.56 | 0.02 0.01 0.02 | 0.00 0.01", "Si7 | 1.56 -2.92 1.56 | -0.02 0.01 -0.02 | 0.00 0.01", "Si8 | 0.00 4.18 0.00 | -0.01 -0.01 0.01 | 0.00 0.04", "Si9 | -2.81 1.42 -0.02 | 0.01 0.00 0.01 | 0.00 0.04", "Si10 | -0.02 1.42 -2.81 | 0.00 0.00 -0.01 | 0.00 0.03", "Si11 | 0.02 1.42 2.81 | -0.01 0.00 -0.01 | 0.00 0.04", "Si12 | 2.81 1.42 0.02 | 0.01 0.00 0.00 | 0.00 0.03", "Si13 | 2.80 -1.40 -2.80 | -0.05 0.05 0.05 | 0.00 0.01"]}, "curves_in_HSE06": {"columns": "x | Q in u½Å | the cell's energy in eV above its own minimum, of Bi_Si–Si_i(+3) | of Bi_Si–Si_i(+2). Brackets mark a point that the curve leaves out, as one charge's electrons are changing their state there or before it, and a dash one that wasn't obtained.", "points": ["-1.95 | -5.40 | 2.678 | –", "-1.60 | -4.42 | 1.479 | –", "-1.21 | -3.35 | 0.697 | –", "-0.67 | -1.85 | 0.169 | (0.249)", "0.00 | 0.00 | 0.000 | (0.174)", "0.25 | 0.69 | 0.020 | 0.129", "0.50 | 1.38 | 0.079 | 0.066", "0.75 | 2.07 | 0.177 | 0.018", "1.00 | 2.76 | 0.319 | 0.000", "1.68 | 4.63 | 0.935 | 0.177", "2.22 | 6.14 | (1.657) | 0.606", "2.89 | 7.97 | (1.851) | (0.962)", "3.56 | 9.84 | – | (1.508)"]}, "host_crystal": {"primitive_cell_Å": ["0.0000 2.7221 -2.7221", "-2.7221 -2.7221 0.0000", "0.0000 2.7221 2.7221"], "supercell_matrix": [[-3, -6, -3], [-3, 0, 3], [-3, 0, -3]], "nearest_image_Å": 16.3, "means_over_directions_in_HSE06": {"optical_permittivity": 11.22, "static_permittivity": 11.2}, "masses_of_one_band_and_valley_in_HSE06": {"electron": {"density_of_states": 0.32, "harmonic_mean": 0.26}, "hole": {"density_of_states": 0.57, "harmonic_mean": 0.22}}}, "notes_on_the_results": {"notes_with_values_in_HSE06_unless_they_name_another_method": ["Bi_Si–Si_i(+2) is never the lowest charge (a negative U), by at least 0.03 eV: +3 and +1 are equal at 0.30 eV from the valence band's edge.", "In the search for starts this pair at +3 and +2 lay above its separated parts at every Fermi level, so there it isn't bound, and would last only while they can't move.", "In HSE06, DD-r²SCAN, HISS and r²SCAN the carrier changes its orbital on the defect between the minima. The curves keep to one orbital, so barriers beyond that change are less sure.", "In HISS the range of the electron's barrier includes an extension from a point at which two orbitals seem to mix, which tends to be too high."]}, "run_times": ["HSE06 relaxation and search for lower electronic states in our DFT code, 3 runs (217 atoms): 28 to 39 s each on one H100.", "HSE06 in our DFT code: both charges' relaxations, the points of both curves, and the searches for lower electronic states (217 atoms): 280 s on one H100.", "HSE06 relaxation of the perfect supercell, and band edges in the primitive cell, in our DFT code (216 atoms): 23 s on one H200.", "HSE06 electron–phonon couplings with the band edges in our DFT code (217 atoms): 153 s on one H100.", "DD-r²SCAN in our DFT code: both charges' relaxations, the points of both curves, and the searches for lower electronic states (217 atoms): 406 s on one H100.", "DD-r²SCAN relaxation of the perfect supercell, and band edges in the primitive cell, in our DFT code (216 atoms): 18 s on one H200.", "HISS in our DFT code: both charges' relaxations, the points of both curves, and the searches for lower electronic states (217 atoms): 334 s on one H100.", "HISS relaxation of the perfect supercell, and band edges in the primitive cell, in our DFT code (216 atoms): 29 s on one H100.", "r²SCAN in our DFT code: both charges' relaxations, the points of both curves, and the searches for lower electronic states (217 atoms): 2,279 s on 32 vCPUs (AMD EPYC 9755).", "r²SCAN relaxation of the perfect supercell, and band edges in the primitive cell, in our DFT code (216 atoms): 31 s on 32 vCPUs (AMD EPYC)."]}